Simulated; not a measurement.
{"formula": "La3TiSb5", "space_group": "P6_3/mcm", "property": "optical response and colour of a metal", "method": {"name": "r²SCAN+rVV10", "program": "dft", "known_error": "In our tests on 21 metals, its reflectance near 633 nm missed the measured one by 4 percentage points in the median, but by 19 to 28 in copper, TiN and AuAl₂, and in an earlier test by 38 in VN."}, "notes": ["The spectrum is that of independent particles, without local fields or spin–orbit coupling. The free electrons' damping isn't calculated, but taken as 0.1 eV. The transitions between bands are smeared by 0.1 eV, and their lifetimes, which would smooth peaks and dips, are left out.", "A reflectance is a flat surface's at normal incidence, and the colour is that of its mirror reflection in daylight. They and ε are means over polarisations. The film is free-standing and has that mean ε, and the sunlight is AM1.5G. The sphere is far smaller than the wavelength, and a value for a range is a mean over photon energy. The dip is the lowest clear local minimum from 390 to 750 nm, and its place is only rough.", "r²SCAN+rVV10 misplaces the f levels of La, so the transitions from or to them are unreliable.", "The lowest plasmon is taken as the first energy at which ε₁ rises through zero with an ε₂ under 2, or under 5 if that zero is sharp. The strongest peak of energy loss can lie far higher. Over 8 eV ε₁ often grazes zero, so the plasmon can be many eV wide, and another zero could have counted. Its energy hasn't been tested against measurement."], "structure": {"cell": {"a": 9.566, "c": 6.278}, "sites": [["La", "6g", 0.3819, 0, 0.25], ["Ti", "2b", 0, 0, 0], ["Sb", "4d", "1/3", "2/3", 0], ["Sb", "6g", 0.7518, 0, 0.25]], "relaxed_in": "r²SCAN+rVV10", "starting_structure": "a calculated one from the Materials Project"}, "values": {"unscreened_plasma_energy_of_free_electrons_eV": 3.14, "least_unscreened_plasma_energy_over_polarisations_eV": 2.01, "polarisation_of_plasmon_and_onset": "along c", "lowest_plasmon_eV": 14.56, "interband_onset_eV": null, "reflectance_percent": {"450 nm": 48, "550 nm": 46, "633 nm": 50, "650 nm": 50}, "permittivity_at_633_nm": {"ε1": 5.5, "ε2": 19}, "dip_in_reflectance": {"wavelength_nm": 480, "reflectance_percent": 45}, "interband_ε2": {"0.5 eV": 28, "0.75 eV": 25, "1 eV": 17, "1.25 eV": 17, "1.5 eV": 21, "2 eV": 18, "3 eV": 16, "5 eV": 9.6}, "colour_CIELAB": {"L*": 74, "a*": 4, "b*": -1, "C*": 4}, "sunlight_absorbed_by_an_opaque_piece_percent": 50, "daylight_through_a_10_nm_film_percent": 26, "width_of_hyperbolic_range_eV": 0.0, "absorption_of_a_small_sphere_in_water_um2_per_um3": {"400 to 700 nm": 13, "700 to 1350 nm": 4.6}, "mean_interband_ε2_from_800_to_2500_nm": 21}, "ground_state": {"method": "r²SCAN+rVV10", "program": "dft", "energy_above_hull_meV_per_atom": 0, "magnetic_order": "none"}, "notes_on_the_results": {"notes": ["The free electrons' plasma energy is 3.14 eV (2.0 across c and 4.6 along c). The plasmon is given for light polarised along c, where the crystal conducts best. That polarisation's ε₁ first rises through zero at 1.17 eV, but with an ε₂ of 21 that is too damped to count as a plasmon. The lowest zero that is sharp, or has little loss, is the plasmon at 14.56 eV.", "Up to 8 eV, the mean ε₂ of the transitions between bands has a local peak of 21 at 1.5 eV. For light polarised along c, the ε₂ of the transitions between bands is already over 1 at 0.3 eV, the lowest energy that is looked at, so no onset is given. A clear window, in which it stays under 1 just above the plasmon, is looked for only where the plasmon lies under 5 eV.", "At 633 nm, by axis, ε is 9.6 + 19i across c and −2.5 + 18i along c. Depending on the polarisation, it reflects 48% across c and 55% along c, a contrast of 6 points by the unrounded values.", "The absorption of a small sphere of it in water has no strong, clear peak between 0.5 and 5 eV, but rises to 57 μm² per μm³ by 5 eV. The sphere's plasmon needs ε₁ near −3.5 and a small ε₂.", "From 2.61 eV to 3.36 eV, ε₁ is negative for one polarisation and positive for another, and that is the widest of several such stretches. But to count as hyperbolic it has to be larger in size than ε₂ in both, and no such range is 0.05 eV wide. Within that stretch it comes nearest at 2.90 eV, where ε is 3.9 + 19i across c and −3.1 + 15i along c."]}, "run_times": {"this_property": ["r²SCAN+rVV10 single point with independent-particle optics (18 atoms, 175 k-points, 218 empty bands): 1.7 h on 16 vCPUs (AMD EPYC)."]}}